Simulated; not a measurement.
{"series": "water at one passivated site (at H123, a dangling bond on Si, backed by two O and one Si) in a stack of SiO₂ on strained Si₀.₇₅Ge₀.₂₅(110), by the passivant", "what_changes": "the passivant", "about": "These values are gathered from the members' own records, and the series may have further members that aren't given here. A pair of members is compared in the methods that have both. The methods disagree on it if two put it in opposite orders, each by more than any stated margin, and it's otherwise too close to tell if one is within that margin. Signs are counted likewise. A percentage is null where the mean size is within the margin. Agreement between methods doesn't show that they're right.", "quantities": [{"quantity": "the barrier from the start, in eV", "methods_and_checks": [{"for": ["Cl", "F"], "about": "Plane-wave PAW DFT, with waves that fade out about a cutoff of 510 eV and end at 561, the one k-point (¼, ¼, ¼) and 0.01 eV of Gaussian smearing. A learned potential proposed each route, and r²SCAN and HSE06 each relaxed its ends and its elastic band, unless a member's note says otherwise. The other hybrids are single points on HSE06's path, and the other functionals on r²SCAN's. Each member has its own lowest route, so the partner atoms can differ, as well as what the series changes. A route has a start and an end. Each is this route's own local minimum, with the reactants or the products side by side, and their lowest form can lie well under it. A site alone was relaxed once from the clean stack's structure, with no search for lower forms. Against 10 measured activation energies of H₂'s reaction with dangling bonds and of the H's loss, with zero-point terms, HSE06 was 0.35 eV off on average (16% of their size). That missed our marks, but beat predicting no change between like cases. The others' mean misses were: HISS 0.36 eV (17%), r²SCAN 0.39 eV (18%). At the Si and Ge of a channel, its barriers counted from H₂ in the gas were on average 0.33 eV too low (21%), and its energies to free an H atom 0.48 eV too high (18%). Some of the measured barriers count from H₂ dissolved in the oxide, which could move that first error by 0.1 eV (6%) either way. Those are all in Si, SiGe, SiC or SiO₂, and no other material's, passivant's or step's energy was checked."}, {"for": ["H"], "about": "Plane-wave PAW DFT, with waves that fade out about a cutoff of 510 eV and end at 561, the one k-point (¼, ¼, ¼) and 0.01 eV of Gaussian smearing. A learned potential proposed each route, and r²SCAN and HSE06 each relaxed its ends and its elastic band, unless a member's note says otherwise. The other hybrids are single points on HSE06's path, and the other functionals on r²SCAN's. Each member has its own lowest route, so the partner atoms can differ, as well as what the series changes. A route has a start and an end. Each is this route's own local minimum, with the reactants or the products side by side, and their lowest form can lie well under it. Against 10 measured activation energies of H₂'s reaction with dangling bonds and of the H's loss, with zero-point terms, HSE06 was 0.35 eV off on average (16% of their size). That missed our marks, but beat predicting no change between like cases. The others' mean misses were: HISS 0.36 eV (17%), r²SCAN 0.39 eV (18%). At the Si and Ge of a channel, its barriers counted from H₂ in the gas were on average 0.33 eV too low (21%), and its energies to free an H atom 0.48 eV too high (18%). Some of the measured barriers count from H₂ dissolved in the oxide, which could move that first error by 0.1 eV (6%) either way. Those are all in Si, SiGe, SiC or SiO₂, and no other material's, passivant's or step's energy was checked."}], "members": [{"member": "Cl", "note": "In HSE06 and r²SCAN the top still has the start's bonds unstretched. They change between other images, where a top of their own wasn't climbed, and could be higher.", "HSE06": 1.03, "HISS": 1.15, "r²SCAN": 1.04, "r²SCAN+rVV10": 1.02, "RPBE": 0.85}, {"member": "F", "note": "In HSE06 and r²SCAN the program warned that an end may lie above its minimum, which would make the barrier from it too low. In HSE06 the path dips at least 0.05 eV under its start on that side of the top, so the barrier from that dip is higher. In r²SCAN the path passes a well of at least 0.28 eV, so it is more than one step, and only one of its tops was climbed. In r²SCAN another route's start, with the reactants placed otherwise, lies 0.97 eV under this one's, so the barrier from there is that much higher.", "HSE06": 0.49, "HISS": 0.53, "r²SCAN": 0.54, "r²SCAN+rVV10": 0.55, "RPBE": 0.48}, {"member": "H", "note": "In r²SCAN another route's end, with the products placed otherwise, lies 0.55 eV under this one's, so the barrier from there is that much higher.", "HSE06": 1.73, "HISS": 1.88, "r²SCAN": 1.65, "r²SCAN+rVV10": 1.65, "RPBE": 1.66}], "agreement": {"margin": 0.05, "all methods": {"on_each_member's_sign": {"agree": 3, "disagree": 0}, "on_each_pair's_order": {"agree": 3, "disagree": 0}}, "HISS against HSE06": {"on_each_member's_sign": {"agree": 3, "disagree": 0}, "on_each_pair's_order": {"agree": 3, "disagree": 0}, "mean_difference": 0.103, "mean_absolute_difference_as_percent_of_the_mean_size": 9.5, "mean_absolute_difference_in_changes_between_members_as_percent_of_their_mean_size": 8.9}, "r²SCAN against HSE06": {"on_each_member's_sign": {"agree": 3, "disagree": 0}, "on_each_pair's_order": {"agree": 3, "disagree": 0}, "mean_difference": -0.00667, "mean_absolute_difference_as_percent_of_the_mean_size": 4.3, "mean_absolute_difference_in_changes_between_members_as_percent_of_their_mean_size": 10.5}, "r²SCAN+rVV10 against HSE06": {"on_each_member's_sign": {"agree": 3, "disagree": 0}, "on_each_pair's_order": {"agree": 3, "disagree": 0}, "mean_difference": -0.01, "mean_absolute_difference_as_percent_of_the_mean_size": 4.6, "mean_absolute_difference_in_changes_between_members_as_percent_of_their_mean_size": 11.3}, "RPBE against HSE06": {"on_each_member's_sign": {"agree": 3, "disagree": 0}, "on_each_pair's_order": {"agree": 3, "disagree": 0}, "mean_difference": -0.0867, "mean_absolute_difference_as_percent_of_the_mean_size": 8.0, "mean_absolute_difference_in_changes_between_members_as_percent_of_their_mean_size": 13.7}}}, {"quantity": "the reverse barrier, in eV", "methods_and_checks": [{"for": ["Cl", "F"], "about": "Plane-wave PAW DFT, with waves that fade out about a cutoff of 510 eV and end at 561, the one k-point (¼, ¼, ¼) and 0.01 eV of Gaussian smearing. A learned potential proposed each route, and r²SCAN and HSE06 each relaxed its ends and its elastic band, unless a member's note says otherwise. The other hybrids are single points on HSE06's path, and the other functionals on r²SCAN's. Each member has its own lowest route, so the partner atoms can differ, as well as what the series changes. A route has a start and an end. Each is this route's own local minimum, with the reactants or the products side by side, and their lowest form can lie well under it. A site alone was relaxed once from the clean stack's structure, with no search for lower forms. Against 10 measured activation energies of H₂'s reaction with dangling bonds and of the H's loss, with zero-point terms, HSE06 was 0.35 eV off on average (16% of their size). That missed our marks, but beat predicting no change between like cases. The others' mean misses were: HISS 0.36 eV (17%), r²SCAN 0.39 eV (18%). At the Si and Ge of a channel, its barriers counted from H₂ in the gas were on average 0.33 eV too low (21%), and its energies to free an H atom 0.48 eV too high (18%). Some of the measured barriers count from H₂ dissolved in the oxide, which could move that first error by 0.1 eV (6%) either way. Those are all in Si, SiGe, SiC or SiO₂, and no other material's, passivant's or step's energy was checked."}, {"for": ["H"], "about": "Plane-wave PAW DFT, with waves that fade out about a cutoff of 510 eV and end at 561, the one k-point (¼, ¼, ¼) and 0.01 eV of Gaussian smearing. A learned potential proposed each route, and r²SCAN and HSE06 each relaxed its ends and its elastic band, unless a member's note says otherwise. The other hybrids are single points on HSE06's path, and the other functionals on r²SCAN's. Each member has its own lowest route, so the partner atoms can differ, as well as what the series changes. A route has a start and an end. Each is this route's own local minimum, with the reactants or the products side by side, and their lowest form can lie well under it. Against 10 measured activation energies of H₂'s reaction with dangling bonds and of the H's loss, with zero-point terms, HSE06 was 0.35 eV off on average (16% of their size). That missed our marks, but beat predicting no change between like cases. The others' mean misses were: HISS 0.36 eV (17%), r²SCAN 0.39 eV (18%). At the Si and Ge of a channel, its barriers counted from H₂ in the gas were on average 0.33 eV too low (21%), and its energies to free an H atom 0.48 eV too high (18%). Some of the measured barriers count from H₂ dissolved in the oxide, which could move that first error by 0.1 eV (6%) either way. Those are all in Si, SiGe, SiC or SiO₂, and no other material's, passivant's or step's energy was checked."}], "members": [{"member": "Cl", "note": "In HSE06 and r²SCAN the top still has the start's bonds unstretched. They change between other images, where a top of their own wasn't climbed, and could be higher.", "HSE06": 1.03, "HISS": 1.16, "r²SCAN": 1.07, "r²SCAN+rVV10": 1.05, "RPBE": 0.93}, {"member": "F", "note": "In HSE06 and r²SCAN the program warned that an end may lie above its minimum, which would make the barrier from it too low. In HSE06 the path dips at least 0.05 eV under its start on that side of the top, so the barrier from that dip is higher. In r²SCAN the path passes a well of at least 0.28 eV, so it is more than one step, and only one of its tops was climbed. In r²SCAN another route's start, with the reactants placed otherwise, lies 0.97 eV under this one's, so the barrier from there is that much higher.", "HSE06": 0.98, "HISS": 1.05, "r²SCAN": 0.95, "r²SCAN+rVV10": 0.93, "RPBE": 0.93}, {"member": "H", "note": "In r²SCAN another route's end, with the products placed otherwise, lies 0.55 eV under this one's, so the barrier from there is that much higher.", "HSE06": 1.75, "HISS": 1.97, "r²SCAN": 1.73, "r²SCAN+rVV10": 1.72, "RPBE": 1.44}], "agreement": {"margin": 0.05, "all methods": {"on_each_member's_sign": {"agree": 3, "disagree": 0}, "on_each_pair's_order": {"agree": 2, "disagree": 0, "too_close_to_tell": 1}}, "HISS against HSE06": {"on_each_member's_sign": {"agree": 3, "disagree": 0}, "on_each_pair's_order": {"agree": 2, "disagree": 0, "too_close_to_tell": 1}, "mean_difference": 0.14, "mean_absolute_difference_as_percent_of_the_mean_size": 11.2, "mean_absolute_difference_in_changes_between_members_as_percent_of_their_mean_size": 19.5}, "r²SCAN against HSE06": {"on_each_member's_sign": {"agree": 3, "disagree": 0}, "on_each_pair's_order": {"agree": 2, "disagree": 0, "too_close_to_tell": 1}, "mean_difference": -0.00333, "mean_absolute_difference_as_percent_of_the_mean_size": 2.4, "mean_absolute_difference_in_changes_between_members_as_percent_of_their_mean_size": 9.1}, "r²SCAN+rVV10 against HSE06": {"on_each_member's_sign": {"agree": 3, "disagree": 0}, "on_each_pair's_order": {"agree": 2, "disagree": 0, "too_close_to_tell": 1}, "mean_difference": -0.02, "mean_absolute_difference_as_percent_of_the_mean_size": 2.7, "mean_absolute_difference_in_changes_between_members_as_percent_of_their_mean_size": 9.1}, "RPBE against HSE06": {"on_each_member's_sign": {"agree": 3, "disagree": 0}, "on_each_pair's_order": {"agree": 2, "disagree": 0, "too_close_to_tell": 1}, "mean_difference": -0.153, "mean_absolute_difference_as_percent_of_the_mean_size": 12.2, "mean_absolute_difference_in_changes_between_members_as_percent_of_their_mean_size": 33.8}}}, {"quantity": "the reaction energy, in eV", "methods_and_checks": [{"for": ["Cl", "F"], "about": "Plane-wave PAW DFT, with waves that fade out about a cutoff of 510 eV and end at 561, the one k-point (¼, ¼, ¼) and 0.01 eV of Gaussian smearing. A learned potential proposed each route, and r²SCAN and HSE06 each relaxed its ends and its elastic band, unless a member's note says otherwise. The other hybrids are single points on HSE06's path, and the other functionals on r²SCAN's. Each member has its own lowest route, so the partner atoms can differ, as well as what the series changes. A route has a start and an end. Each is this route's own local minimum, with the reactants or the products side by side, and their lowest form can lie well under it. A site alone was relaxed once from the clean stack's structure, with no search for lower forms. Against 10 measured activation energies of H₂'s reaction with dangling bonds and of the H's loss, with zero-point terms, HSE06 was 0.35 eV off on average (16% of their size). That missed our marks, but beat predicting no change between like cases. The others' mean misses were: HISS 0.36 eV (17%), r²SCAN 0.39 eV (18%). At the Si and Ge of a channel, its barriers counted from H₂ in the gas were on average 0.33 eV too low (21%), and its energies to free an H atom 0.48 eV too high (18%). Some of the measured barriers count from H₂ dissolved in the oxide, which could move that first error by 0.1 eV (6%) either way. Those are all in Si, SiGe, SiC or SiO₂, and no other material's, passivant's or step's energy was checked."}, {"for": ["H"], "about": "Plane-wave PAW DFT, with waves that fade out about a cutoff of 510 eV and end at 561, the one k-point (¼, ¼, ¼) and 0.01 eV of Gaussian smearing. A learned potential proposed each route, and r²SCAN and HSE06 each relaxed its ends and its elastic band, unless a member's note says otherwise. The other hybrids are single points on HSE06's path, and the other functionals on r²SCAN's. Each member has its own lowest route, so the partner atoms can differ, as well as what the series changes. A route has a start and an end. Each is this route's own local minimum, with the reactants or the products side by side, and their lowest form can lie well under it. Against 10 measured activation energies of H₂'s reaction with dangling bonds and of the H's loss, with zero-point terms, HSE06 was 0.35 eV off on average (16% of their size). That missed our marks, but beat predicting no change between like cases. The others' mean misses were: HISS 0.36 eV (17%), r²SCAN 0.39 eV (18%). At the Si and Ge of a channel, its barriers counted from H₂ in the gas were on average 0.33 eV too low (21%), and its energies to free an H atom 0.48 eV too high (18%). Some of the measured barriers count from H₂ dissolved in the oxide, which could move that first error by 0.1 eV (6%) either way. Those are all in Si, SiGe, SiC or SiO₂, and no other material's, passivant's or step's energy was checked."}], "members": [{"member": "Cl", "note": "In HSE06 and r²SCAN the top still has the start's bonds unstretched. They change between other images, where a top of their own wasn't climbed, and could be higher.", "HSE06": 0.0, "HISS": 0.0, "r²SCAN": -0.03, "r²SCAN+rVV10": -0.03, "RPBE": -0.09}, {"member": "F", "note": "In HSE06 and r²SCAN the program warned that an end may lie above its minimum, which would make the barrier from it too low. In HSE06 the path dips at least 0.05 eV under its start on that side of the top, so the barrier from that dip is higher. In r²SCAN the path passes a well of at least 0.28 eV, so it is more than one step, and only one of its tops was climbed. In r²SCAN another route's start, with the reactants placed otherwise, lies 0.97 eV under this one's, so the barrier from there is that much higher.", "HSE06": -0.48, "HISS": -0.51, "r²SCAN": -0.41, "r²SCAN+rVV10": -0.38, "RPBE": -0.44}, {"member": "H", "note": "In r²SCAN another route's end, with the products placed otherwise, lies 0.55 eV under this one's, so the barrier from there is that much higher.", "HSE06": -0.02, "HISS": -0.1, "r²SCAN": -0.08, "r²SCAN+rVV10": -0.07, "RPBE": 0.22}], "agreement": {"margin": 0.05, "all methods": {"on_each_member's_sign": {"agree": 1, "disagree": 1, "too_close_to_tell": 1}, "on_each_pair's_order": {"agree": 2, "disagree": 1}}, "HISS against HSE06": {"on_each_member's_sign": {"agree": 1, "disagree": 0, "too_close_to_tell": 2}, "on_each_pair's_order": {"agree": 2, "disagree": 0, "too_close_to_tell": 1}, "mean_difference": -0.0367, "mean_absolute_difference_as_percent_of_the_mean_size": 22.0, "mean_absolute_difference_in_changes_between_members_as_percent_of_their_mean_size": 16.7}, "r²SCAN against HSE06": {"on_each_member's_sign": {"agree": 1, "disagree": 0, "too_close_to_tell": 2}, "on_each_pair's_order": {"agree": 2, "disagree": 0, "too_close_to_tell": 1}, "mean_difference": -0.00667, "mean_absolute_difference_as_percent_of_the_mean_size": 32.0, "mean_absolute_difference_in_changes_between_members_as_percent_of_their_mean_size": 27.1}, "r²SCAN+rVV10 against HSE06": {"on_each_member's_sign": {"agree": 1, "disagree": 0, "too_close_to_tell": 2}, "on_each_pair's_order": {"agree": 2, "disagree": 0, "too_close_to_tell": 1}, "mean_difference": 0.00667, "mean_absolute_difference_as_percent_of_the_mean_size": 36.0, "mean_absolute_difference_in_changes_between_members_as_percent_of_their_mean_size": 31.2}, "RPBE against HSE06": {"on_each_member's_sign": {"agree": 1, "disagree": 0, "too_close_to_tell": 2}, "on_each_pair's_order": {"agree": 2, "disagree": 0, "too_close_to_tell": 1}, "mean_difference": 0.0633, "mean_absolute_difference_as_percent_of_the_mean_size": 74.0, "mean_absolute_difference_in_changes_between_members_as_percent_of_their_mean_size": 68.7}}}, {"quantity": "the top's height over the separated reactants, with the site neutral, any molecule in the gas and any carrier at the band edge of Si₀.₇₅Ge₀.₂₅, in eV", "methods_and_checks": [{"for": ["Cl", "F"], "about": "Plane-wave PAW DFT, with waves that fade out about a cutoff of 510 eV and end at 561, the one k-point (¼, ¼, ¼) and 0.01 eV of Gaussian smearing. A learned potential proposed each route, and r²SCAN and HSE06 each relaxed its ends and its elastic band, unless a member's note says otherwise. The other hybrids are single points on HSE06's path, and the other functionals on r²SCAN's. Each member has its own lowest route, so the partner atoms can differ, as well as what the series changes. A route has a start and an end. Each is this route's own local minimum, with the reactants or the products side by side, and their lowest form can lie well under it. A site alone was relaxed once from the clean stack's structure, with no search for lower forms. Against 10 measured activation energies of H₂'s reaction with dangling bonds and of the H's loss, with zero-point terms, HSE06 was 0.35 eV off on average (16% of their size). That missed our marks, but beat predicting no change between like cases. The others' mean misses were: HISS 0.36 eV (17%), r²SCAN 0.39 eV (18%). At the Si and Ge of a channel, its barriers counted from H₂ in the gas were on average 0.33 eV too low (21%), and its energies to free an H atom 0.48 eV too high (18%). Some of the measured barriers count from H₂ dissolved in the oxide, which could move that first error by 0.1 eV (6%) either way. Those are all in Si, SiGe, SiC or SiO₂, and no other material's, passivant's or step's energy was checked."}, {"for": ["H"], "about": "Plane-wave PAW DFT, with waves that fade out about a cutoff of 510 eV and end at 561, the one k-point (¼, ¼, ¼) and 0.01 eV of Gaussian smearing. A learned potential proposed each route, and r²SCAN and HSE06 each relaxed its ends and its elastic band, unless a member's note says otherwise. The other hybrids are single points on HSE06's path, and the other functionals on r²SCAN's. Each member has its own lowest route, so the partner atoms can differ, as well as what the series changes. A route has a start and an end. Each is this route's own local minimum, with the reactants or the products side by side, and their lowest form can lie well under it. Against 10 measured activation energies of H₂'s reaction with dangling bonds and of the H's loss, with zero-point terms, HSE06 was 0.35 eV off on average (16% of their size). That missed our marks, but beat predicting no change between like cases. The others' mean misses were: HISS 0.36 eV (17%), r²SCAN 0.39 eV (18%). At the Si and Ge of a channel, its barriers counted from H₂ in the gas were on average 0.33 eV too low (21%), and its energies to free an H atom 0.48 eV too high (18%). Some of the measured barriers count from H₂ dissolved in the oxide, which could move that first error by 0.1 eV (6%) either way. Those are all in Si, SiGe, SiC or SiO₂, and no other material's, passivant's or step's energy was checked."}], "members": [{"member": "Cl", "note": "In HSE06 and r²SCAN the top still has the start's bonds unstretched. They change between other images, where a top of their own wasn't climbed, and could be higher.", "HSE06": 0.97, "HISS": 1.0, "r²SCAN": 0.76, "r²SCAN+rVV10": 0.55, "RPBE": 1.33}, {"member": "F", "note": "In HSE06 and r²SCAN the program warned that an end may lie above its minimum, which would make the barrier from it too low. In HSE06 the path dips at least 0.05 eV under its start on that side of the top, so the barrier from that dip is higher. In r²SCAN the path passes a well of at least 0.28 eV, so it is more than one step, and only one of its tops was climbed. In r²SCAN another route's start, with the reactants placed otherwise, lies 0.97 eV under this one's, so the barrier from there is that much higher.", "HSE06": 1.28, "HISS": 1.31, "r²SCAN": 1.09, "r²SCAN+rVV10": 0.88, "RPBE": 1.72}, {"member": "H", "note": "In r²SCAN another route's end, with the products placed otherwise, lies 0.55 eV under this one's, so the barrier from there is that much higher.", "HSE06": 1.51, "HISS": 1.59, "r²SCAN": 1.23, "r²SCAN+rVV10": 1.03, "RPBE": 1.86}], "agreement": {"margin": 0.05, "all methods": {"on_each_member's_sign": {"agree": 3, "disagree": 0}, "on_each_pair's_order": {"agree": 3, "disagree": 0}}, "HISS against HSE06": {"on_each_member's_sign": {"agree": 3, "disagree": 0}, "on_each_pair's_order": {"agree": 3, "disagree": 0}, "mean_difference": 0.0467, "mean_absolute_difference_as_percent_of_the_mean_size": 3.7, "mean_absolute_difference_in_changes_between_members_as_percent_of_their_mean_size": 9.3}, "r²SCAN against HSE06": {"on_each_member's_sign": {"agree": 3, "disagree": 0}, "on_each_pair's_order": {"agree": 3, "disagree": 0}, "mean_difference": -0.227, "mean_absolute_difference_as_percent_of_the_mean_size": 18.1, "mean_absolute_difference_in_changes_between_members_as_percent_of_their_mean_size": 16.7}, "r²SCAN+rVV10 against HSE06": {"on_each_member's_sign": {"agree": 3, "disagree": 0}, "on_each_pair's_order": {"agree": 3, "disagree": 0}, "mean_difference": -0.433, "mean_absolute_difference_as_percent_of_the_mean_size": 34.6, "mean_absolute_difference_in_changes_between_members_as_percent_of_their_mean_size": 14.8}, "RPBE against HSE06": {"on_each_member's_sign": {"agree": 3, "disagree": 0}, "on_each_pair's_order": {"agree": 3, "disagree": 0}, "mean_difference": 0.383, "mean_absolute_difference_as_percent_of_the_mean_size": 30.6, "mean_absolute_difference_in_changes_between_members_as_percent_of_their_mean_size": 16.7}}}]}